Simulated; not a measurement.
{"formula": "SrB2S4", "space_group": "P2_1/c", "property": "Seebeck coefficient against doping and temperature", "of": {"carriers": "electrons"}, "method": {"name": "Boltzmann equation at a constant relaxation time, on r²SCAN's bands with spin–orbit coupling", "program": "The DFT code and BoltzTraP2 26.3.1", "known_error": "In our only tests with gaps over 1 eV in r²SCAN, on three oxides and TiCoSb, whose gaps reach 2.2 eV, it fell short of all 14 measured coefficients, typically by a third. Our checks add no k-points between the lines that a note describes, so a value can occasionally be off by several times what they show, above all where many bands cross near an edge, as in a supercell."}, "notes": ["Each mass is that of one parabolic band with as many electrons and the same conductivity or Seebeck coefficient.", "The values without an axis are for grains of all orientations side by side. In so low a symmetry the axes are the conductivity's principal ones, which are found anew at each doping and temperature.", "While one sign of carrier conducts, the coefficient depends on how the relaxation time changes with energy, and not on its length. The second set of values has scattering in proportion to the density of states, which in doped crystals missed measurements by more, nearly always falling short, and sometimes had the wrong sign.", "The highest power factor is sought among the dopings of 10¹⁷ to 10²¹ per cm³ that give the coefficient the carriers' own sign, and leave the Fermi level within 0.5 eV of the gap.", "Doping only moves the Fermi level in the static crystal's bands, which is crude at 10²¹ per cm³. Phonon drag and polarons are left out, and whether the crystal can be so doped or so heated isn't calculated.", "The remaining notes are on the crystal's structure and ground state.", "The gap in r²SCAN is typically 20 to 30% too narrow, by our tests."], "structure": {"cell": {"a": 6.512, "b": 14.204, "c": 6.12, "beta": 109.98}, "sites": [["Sr", "4e", 0.1889, 0.1032, 0.3043], ["B", "4e", 0.2709, 0.7278, 0.8202], ["B", "4e", 0.4657, 0.5839, 0.5689], ["S", "4e", 0.0857, 0.7389, 0.0062], ["S", "4e", 0.2673, 0.0075, 0.8563], ["S", "4e", 0.3708, 0.5998, 0.8301], ["S", "4e", 0.4724, 0.1957, 0.0609]], "relaxed_in": "r²SCAN", "starting_structure": "a measured one from the Crystallography Open Database"}, "values": {"net_doping_per_cm3": [1e+18, 1e+19, 1e+20, 1e+21], "seebeck_coefficient_microvolt_per_K": {"300 K": [-598, -401, -221, -85], "600 K": [-706, -508, -313, -130], "900 K": [-745, -547, -349, -153]}, "seebeck_coefficient_with_scattering_by_density_of_states_microvolt_per_K": {"300 K": [-493, -297, -121, -13], "600 K": [-619, -421, -229, -72], "900 K": [-687, -489, -293, -116]}, "seebeck_coefficient_by_axis_microvolt_per_K": {"best conducting": {"300 K": [-604, -408, -225, -78], "600 K": [-704, -505, -309, -123], "900 K": [-740, -542, -344, -147]}, "second": {"300 K": [-604, -408, -221, null], "600 K": [null, null, null, null], "900 K": [null, null, null, null]}, "third": {"300 K": [-578, -383, -212, -100], "600 K": [-711, -513, -319, -141], "900 K": [-749, -551, -353, -156]}}, "conductivity_over_relaxation_time_1e18_per_ohm_m_s": {"300 K": [0.015, 0.15, 1.4, 9.3], "600 K": [0.0095, 0.095, 0.92, 7.2], "900 K": [0.0069, 0.068, 0.67, 5.6]}, "conductivity_over_relaxation_time_by_axis_1e18_per_ohm_m_s": {"best conducting": {"300 K": [0.021, 0.2, 1.9, 13], "600 K": [0.013, 0.13, 1.3, 9.6], "900 K": [0.0092, 0.092, 0.9, 7.4]}, "second": {"300 K": [0.013, 0.13, 1.3, null], "600 K": [null, null, null, null], "900 K": [null, null, null, null]}, "third": {"300 K": [0.012, 0.12, 1.0, 6.8], "600 K": [0.0071, 0.071, 0.68, 5.5], "900 K": [0.0052, 0.052, 0.51, 4.4]}}, "fermi_level_above_the_conduction_band_bottom_eV": {"300 K": [-0.11, -0.05, 0.02, 0.11], "600 K": [-0.3, -0.18, -0.06, 0.08], "900 K": [-0.51, -0.33, -0.15, 0.05]}, "conductivity_mass_in_electron_masses": {"300 K": [1.8, 1.9, 2.0, 3.0], "600 K": [3.0, 3.0, 3.1, 3.9], "900 K": [4.1, 4.1, 4.2, 5.0]}, "seebeck_mass_in_electron_masses": {"300 K": [2.2, 2.3, 2.5, 3.0], "600 K": [2.6, 2.6, 2.6, 2.5], "900 K": [2.3, 2.3, 2.3, 2.1]}, "highest_power_factor_over_relaxation_time_1e10_W_per_m_K2_s": {"300 K": 8.3, "600 K": 14, "900 K": 14}, "doping_at_that_power_factor_per_cm3": {"300 K": 3e+20, "600 K": 5e+20, "900 K": 6e+20}, "seebeck_coefficient_at_that_power_factor_microvolt_per_K": {"300 K": -143, "600 K": -180, "900 K": -192}, "gap_of_these_bands_eV": 3.12}, "ground_state": {"method": "r²SCAN", "program": "dft", "energy_above_hull_meV_per_atom": 0, "magnetic_order": "none"}, "notes_on_the_results": {"notes": ["The bands have a gap of 3.12 eV, against a gap of 3.12 eV without spin–orbit coupling.", "The sums count the calculated bands' states within 1.2 eV of the band edges, with BoltzTraP2's limit on the Fermi function's argument (fd._FD_XMAX) set to 60. For the second set, our script finds the mean squared velocity at each energy in bins of 0.005 meV, on up to eight randomly shifted k-meshes.", "BoltzTraP2 interpolated the bands from 567 k-points that symmetry leaves distinct, and misses further points near the edges by about 1 meV. The crystal's lattice planes lie up to 14.2 Å apart, so each k-point near a band edge was put on a line of 16 across the zone, at right angles to those planes. As a check, the sums were repeated with lines of half as many, and with a Fourier series that is smoother from one line to the next, each time with other random shifts. That changes the given tables of Seebeck coefficients and conductivities by 3% or less, with a coefficient's size taken as at least 86 μV/K and at most 500. Any that it changes by over 5%, or doesn't give, is null, as is an axis's coefficient wherever its conductivity is. So is any mass or power factor that rests on one, or itself changes by over 10%, or whose best doping isn't settled."]}, "run_times": {"this_property": ["r²SCAN+SOC single point with band energies, 5 runs (28 atoms, 20 k-points): from 22 s (bands at 5 k-points) to 5.3 min (bands at 232 k-points) on 16 vCPUs, summing to 11 min.", "BoltzTraP2, band interpolation and Boltzmann transport, 3 runs (28 atoms, 20 bands): from 21 s (313 irreducible k-points) to 35 s (567 irreducible k-points) on 4 vCPUs (Intel Xeon), summing to 88 s.", "Together these used 3.0 vCPU-hours."]}}